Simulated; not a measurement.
{"series": "Single impacts of Ar at 50 eV on monoclinic HfO₂(-111), at 55° from the normal, aimed at point 1 of an evenly scattered sequence", "what_changes": "the surface's ending or coverage, and with it the atoms at the aim", "about": "These values are gathered from the members' own records, and the series may have further members that aren't given here. A pair of members is compared in the methods that have both. The methods disagree on it if two put it in opposite orders, each by more than any stated margin, and it's otherwise too close to tell if one is within that margin. Signs are counted likewise. A percentage is null where the mean size is within the margin. Agreement between methods doesn't show that they're right.", "quantities": [{"quantity": "the share of its energy that the projectile takes away, in %", "methods_and_checks": ["Each value is from one trajectory of a neutral atom into a slab at rest, by Born–Oppenheimer dynamics in VASP in the functional that is named. It hasn't been checked against measurements. The periodic cells are small, which can change what leaves and the damage. Such cells were tested against much larger ones with Ar, on a learned potential. Where either cell lost an atom off its top, both lost as many in about 70%. The counts of broken bonds differed by 28% of their mean. Bonds are judged by distance."], "members": [{"member": "bare monoclinic HfO₂(-111)", "note": "In r²SCAN: The Ar is reflected, and keeps 9.24 eV (18.5% of its energy). Knocked off the top: O. Once relaxed, the slab's remaining atoms are within 0.3 Å of their places, and no bond between them is broken or new.", "r²SCAN": 18.5}, {"member": "fluorinated monoclinic HfO₂(-111), with 18.3 F per nm²", "note": "In r²SCAN: The Ar is reflected, and keeps 1.92 eV (3.8% of its energy). Knocked off the top: F. Once relaxed, atoms of the slab that have moved by over 1 Å: 1 O and 1 F (the deepest began 1.7 Å beneath the host's top). The furthest move is 2.24 Å. Bonds between its remaining atoms that are broken: 1 Hf–O and 1 Hf–F. New ones: 1 Hf–F (2.22 Å).", "r²SCAN": 3.8}]}, {"quantity": "the projectile's greatest depth beneath the top layer of Hf atoms, in Å", "methods_and_checks": ["Each value is from one trajectory of a neutral atom into a slab at rest, by Born–Oppenheimer dynamics in VASP in the functional that is named. It hasn't been checked against measurements. That layer's height is the one above which the slab at rest has about one such atom per 30 Å²."], "members": [{"member": "bare monoclinic HfO₂(-111)", "note": "Its highest Hf, which is bonded to 6 O, lies 0.3 Å above that layer, and its highest atom of any kind 1.2 Å.", "r²SCAN": -1.17}, {"member": "fluorinated monoclinic HfO₂(-111), with 18.3 F per nm²", "note": "Its highest Hf, which is bonded to 3 O and 5 F, lies 0.3 Å above that layer, and its highest atom of any kind 2.1 Å.", "r²SCAN": -1.08}]}, {"quantity": "the greatest kinetic energy of any of the slab's atoms, in eV", "methods_and_checks": ["Each value is from one trajectory of a neutral atom into a slab at rest, by Born–Oppenheimer dynamics in VASP in the functional that is named. It hasn't been checked against measurements."], "members": [{"member": "bare monoclinic HfO₂(-111)", "r²SCAN": 20.79}, {"member": "fluorinated monoclinic HfO₂(-111), with 18.3 F per nm²", "r²SCAN": 24.09}]}, {"quantity": "the potential energy at the step with the greatest force on the projectile, in eV", "methods_and_checks": ["Single points in VASP on structures from one r²SCAN trajectory for each member, counted from the slab at rest and the projectile far away. All the methods share those structures, and what an impact leaves is partly chance, so their agreement doesn't make a jump between members a trend. No such energy has been checked against a measurement."], "members": [{"member": "bare monoclinic HfO₂(-111)", "r²SCAN": 21.1, "r²SCAN+rVV10": 20.86, "PBEsol": 19.89, "RPBE": 21.96}, {"member": "fluorinated monoclinic HfO₂(-111), with 18.3 F per nm²", "r²SCAN": 18.01, "r²SCAN+rVV10": 17.76, "PBEsol": 17.12, "RPBE": 19.13}], "agreement": {"margin": 0.2, "all methods": {"on_each_member's_sign": {"agree": 2, "disagree": 0}, "on_each_pair's_order": {"agree": 1, "disagree": 0}}, "r²SCAN+rVV10 against r²SCAN": {"on_each_member's_sign": {"agree": 2, "disagree": 0}, "on_each_pair's_order": {"agree": 1, "disagree": 0}, "mean_difference": -0.245, "mean_absolute_difference_as_percent_of_the_mean_size": 1.3, "mean_absolute_difference_in_changes_between_members_as_percent_of_their_mean_size": 0.3}, "PBEsol against r²SCAN": {"on_each_member's_sign": {"agree": 2, "disagree": 0}, "on_each_pair's_order": {"agree": 1, "disagree": 0}, "mean_difference": -1.05, "mean_absolute_difference_as_percent_of_the_mean_size": 5.4, "mean_absolute_difference_in_changes_between_members_as_percent_of_their_mean_size": 10.4}, "RPBE against r²SCAN": {"on_each_member's_sign": {"agree": 2, "disagree": 0}, "on_each_pair's_order": {"agree": 1, "disagree": 0}, "mean_difference": 0.99, "mean_absolute_difference_as_percent_of_the_mean_size": 5.1, "mean_absolute_difference_in_changes_between_members_as_percent_of_their_mean_size": 8.4}}}, {"quantity": "the lasting energy of the relaxed slab and of all that left it, in eV", "methods_and_checks": ["Single points in VASP on structures from one r²SCAN trajectory for each member, counted from the slab at rest and the projectile far away. All the methods share those structures, and what an impact leaves is partly chance, so their agreement doesn't make a jump between members a trend. No such energy has been checked against a measurement. The periodic cells are small, which can change what leaves and the damage. Such cells were tested against much larger ones with Ar, on a learned potential. Where either cell lost an atom off its top, both lost as many in about 70%. The counts of broken bonds differed by 28% of their mean. Bonds are judged by distance."], "members": [{"member": "bare monoclinic HfO₂(-111)", "r²SCAN": 9.54, "r²SCAN+rVV10": 9.61, "PBEsol": 9.93, "RPBE": 9.12}, {"member": "fluorinated monoclinic HfO₂(-111), with 18.3 F per nm²", "r²SCAN": 7.63, "r²SCAN+rVV10": 7.81, "PBEsol": 7.76, "RPBE": 6.67}], "agreement": {"margin": 0.3, "all methods": {"on_each_member's_sign": {"agree": 2, "disagree": 0}, "on_each_pair's_order": {"agree": 1, "disagree": 0}}, "r²SCAN+rVV10 against r²SCAN": {"on_each_member's_sign": {"agree": 2, "disagree": 0}, "on_each_pair's_order": {"agree": 1, "disagree": 0}, "mean_difference": 0.125, "mean_absolute_difference_as_percent_of_the_mean_size": 1.5, "mean_absolute_difference_in_changes_between_members_as_percent_of_their_mean_size": 5.8}, "PBEsol against r²SCAN": {"on_each_member's_sign": {"agree": 2, "disagree": 0}, "on_each_pair's_order": {"agree": 1, "disagree": 0}, "mean_difference": 0.26, "mean_absolute_difference_as_percent_of_the_mean_size": 3.0, "mean_absolute_difference_in_changes_between_members_as_percent_of_their_mean_size": 13.6}, "RPBE against r²SCAN": {"on_each_member's_sign": {"agree": 2, "disagree": 0}, "on_each_pair's_order": {"agree": 1, "disagree": 0}, "mean_difference": -0.69, "mean_absolute_difference_as_percent_of_the_mean_size": 8.0, "mean_absolute_difference_in_changes_between_members_as_percent_of_their_mean_size": 28.3}}}]}